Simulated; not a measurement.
{"formula": "Ba8SrCa3W4O24", "space_group": "P-1", "property": "refractive index and optical absorption", "method": {"name": "r²SCAN by independent particles, moved to HSE06's gap, without excitons, local fields, phonons or spin–orbit coupling", "program": "dft", "known_error": "In our tests on 54 crystals with direct gaps over 1.2 eV, it missed the refractive index measured below the gap by 3% on average, while Abbe numbers were about a quarter too high, and absorption near the edge was often only half the measured."}, "notes": ["If p, d or f levels of W form a band edge, spin–orbit coupling mixes them, which can brighten a weak or forbidden transition, though not one that parity forbids.", "The onsets share the error of HSE06's gap. In our tests on 35 oxides of early transition metals to which it gave over 4 eV, HSE06's gap was always wider than the measured one, mostly an edge of absorption, by 1.0 eV on average.", "Coordinates of k are in the reciprocal axes of the conventional cell.", "The remaining notes are on the crystal's structure and ground state.", "In a wide-gap oxide of Ti, V, Nb, Ta, Mo or W, the gap in r²SCAN is typically 0 to 15% below the measured edge of absorption, by our tests."], "structure": {"cell": {"a": 5.946, "b": 10.405, "c": 10.324, "alpha": 80.79, "beta": 73.3, "gamma": 89.97}, "sites": [["Ba", "2i", 0.0655, 0.6829, 0.8743], ["Ba", "2i", 0.1928, 0.0638, 0.6203], ["Ba", "2i", 0.3131, 0.4377, 0.3755], ["Ba", "2i", 0.4356, 0.8051, 0.1285], ["Sr", "1a", 0, 0, 0], ["Ca", "1e", 0.5, 0.5, 0], ["Ca", "2i", 0.2484, 0.7511, 0.5005], ["W", "2i", 0.1257, 0.3782, 0.7474], ["W", "2i", 0.3705, 0.1266, 0.252], ["O", "2i", 0.0621, 0.2116, 0.8641], ["O", "2i", 0.0802, 0.6717, 0.3515], ["O", "2i", 0.1211, 0.1972, 0.3836], ["O", "2i", 0.1389, 0.5555, 0.127], ["O", "2i", 0.1414, 0.0839, 0.1666], ["O", "2i", 0.1891, 0.5469, 0.6328], ["O", "2i", 0.3106, 0.9571, 0.3693], ["O", "2i", 0.3289, 0.4278, 0.8496], ["O", "2i", 0.3899, 0.9456, 0.8794], ["O", "2i", 0.3894, 0.31, 0.6246], ["O", "2i", 0.4115, 0.8267, 0.6536], ["O", "2i", 0.438, 0.2947, 0.1339]], "relaxed_in": "r²SCAN", "starting_structure": "a calculated one from the Materials Project"}, "values": {"refractive_index_at_long_wavelengths": 2.04, "electronic_permittivity": 4.18, "refractive_index_at_589_nm": 2.1, "refractive_index_at_589_nm_by_polarisation": {"at 40° from a": 2.09, "at 26° from c": 2.09, "at 29° from b": 2.1}, "birefringence_at_long_wavelengths": 0.01, "birefringence_at_589_nm": 0.011, "abbe_number": 28, "onset_of_direct_absorption_at_1_per_μm_eV": 4.74, "onset_above_band_gap_eV": 0.38, "onset_of_direct_absorption_at_10_per_μm_eV": 4.9, "direct_absorption_at_589_nm_per_μm": 0, "efficiency_of_an_ideal_solar_cell_0.5_μm_thick_by_direct_absorption_percent": 0.0}, "ground_state": {"method": "r²SCAN", "program": "dft", "energy_above_hull_meV_per_atom": 2, "magnetic_order": "none"}, "notes_on_the_results": {"notes": ["Every transition is moved up by 1.00 eV, which makes the least direct gap 4.39 eV, as in HSE06. The band gap in HSE06 is 4.35 eV, and without phonons nothing is absorbed between the two. The calculated cell is nearly 4 copies of a smaller one, whose bands it folds together, so the least direct gap here may be an indirect gap of that smaller cell.", "The transition across r²SCAN's least direct gap, at the zone-boundary point k = (0.5, −0.5, 0) in this cell's folded zone, is forbidden or nearly so: its Kane energy 2|p|²/m is under 0.01 eV. The first transition at that point whose mean Kane energy is 1 eV or more lies 0.47 eV higher.", "Direct absorption that is under 1 per μm, but can still matter in a thick piece, begins at the least direct gap of 4.39 eV.", "The polarisations' onsets lie close together: their spread, from where one reaches 1 per μm to where all do, is 0.02 eV.", "Up to 11 eV, the mean ε₂, smoothed by 0.1 eV, has peaks of 7.8 at 5.9 eV and 5.2 at 8.9 eV."]}, "run_times": {"this_property": ["HSE06 single point with band energies (40 atoms, 12 k-points, bands at 5 k-points): 34 s on 32 vCPUs (AMD EPYC).", "r²SCAN single point with independent-particle optics (40 atoms, 36 k-points, 18-point k-mesh for the optics, 366 bands, k·p interpolation between the k-points): 91 s on 16 vCPUs (AMD EPYC).", "r²SCAN single point with independent-particle optics (40 atoms, 36 k-points, 1 k-point for the optics, 144 empty bands): 40 s on 16 vCPUs (AMD EPYC).", "Together these used 53 vCPU-minutes."]}}